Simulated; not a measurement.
{"formula": "Tm3Cu4Sn4", "space_group": "Immm", "property": "phonon-limited electrical resistivity", "method": {"name": "An attempt at harmonic phonons and their coupling to the electrons by linear response in r²SCAN, without spin–orbit coupling", "program": "our DFT code", "known_error": "In our tests, several metals that have been made had an imaginary phonon in PBEsol, and of the 48 that didn't, three had one in r²SCAN."}, "notes": ["The remaining notes are on the crystal's structure and ground state.", "Tm is calculated as trivalent, with its 4f electrons held in the core, so their moment and levels are left out. Its PAW file is pslibrary's, regenerated with an added f projector that was set by agreement with VASP.", "r²SCAN puts grey tin, the reference for Sn, about 0.1 eV per atom too far below white tin, the metal (against the real difference in Mehl et al., arXiv:2010.07168). So a metal's formation energy can be about 0.1 eV too high for each Sn atom, as our fit to measured intermetallics also finds, with a wide scatter. That changes its energy above the hull only where elemental Sn is a competing phase.", "The ground state's values with spin–orbit coupling are our DFT code's without it, plus the changes that VASP finds in r²SCAN, since our DFT code can't add it with our PAW files that hold 4f electrons in the core."], "structure": {"cell": {"a": 4.398, "b": 6.887, "c": 14.49}, "sites": [["Tm", "2a", 0, 0, 0], ["Tm", "4j", 0.5, 0, 0.3687], ["Cu", "8l", 0, 0.3112, 0.3284], ["Sn", "4h", 0, 0.2035, 0.5], ["Sn", "4i", 0, 0, 0.216]], "relaxed_in": "r²SCAN", "starting_structure": "a calculated one from the Materials Project"}, "values": {"resistivity_300K_microohm_cm": null}, "ground_state": {"method": "r²SCAN", "program": "our DFT code", "energy_above_hull_meV_per_atom": 27, "magnetic_order_without_4f_moments": "none"}, "notes_on_the_results": {"notes": ["No value is given. In r²SCAN it has an imaginary harmonic phonon, of 2.9i meV at Γ. The crystal may distort, or be held by its atoms' own motion, or the functional may be wrong. A mode this small can also come from too few k-points. In that phonon, Cu has 59% of the atoms' mean square displacement and Sn 32%. That displacement is 74% along c and 26% along b. Of the mean square motion between Cu and its nearest neighbours (Sn and Cu), 2% is along the bonds and the rest across them."]}, "run_times": {"this_property": ["Our DFT code, r²SCAN single point, 2 runs (11 atoms): 14 s (48 k-points) and 44 s (432 k-points) on 4 vCPUs (Intel Xeon).", "Our DFT code, r²SCAN relaxation (11 atoms, 200 k-points, 2 steps): 10 s on 16 vCPUs (Intel Xeon).", "Our DFT code, r²SCAN DFPT electron–phonon coupling with its ground state, Boltzmann resistivity and Eliashberg equations, stopped early after an imaginary phonon (11 atoms, 243 k-points, 9-point q-mesh): 10 min on 60 vCPUs (Intel Xeon).", "Together these used 10 vCPU-hours."]}}